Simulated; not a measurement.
{"property": "adsorption energy", "adsorbate": "N", "adsorbate_name": "nitrogen atom", "adsorbate_formula": "N", "surface": "bare α-MoO₃(010)", "series": ["Adsorption of single atoms on bare α-MoO₃(010), changing the element", "Adsorption of NHx on bare α-MoO₃(010), changing the number of H", "Adsorption of N on bare oxides, changing the oxide"], "definition": "The energy of the slab with one adsorbate, less those of the relaxed clean slab and the free adsorbate, so that a negative one means binding. It has no zero-point, thermal or spin–orbit term.", "method": "Plane-wave PAW DFT, with a dipole correction and Gaussian smearing of 0.01 eV, extrapolated to none. r²SCAN+rVV10 relaxed the slabs at a cutoff of 570 eV with a shifted 2×2 mesh. rev-vdW-DF2, RPBE-D3, HSE06-D3 and ωB97M-V are self-consistent single points on those structures, at 510 eV (570 for ωB97M-V). D3 is the dftd3 library's, with zero damping for RPBE and Becke–Johnson damping for HSE06. The free adsorbate is in a box, at Γ. The DFT code's cutoffs are the middle of a smooth edge, and its single points have its search for lower electronic states. Its runs with the adsorbate are spin-polarised, with the total moment held.", "slab": "The slab was cut from the bulk crystal, with one double layer of octahedra, of which the lower Mo and two in three of their O are held. Its cell has 54 O and 18 Mo, and one adsorbate on one side, which is 0.77 per nm².", "search": "The learned potential PET-MAD with D3 proposed poses from 64 starts and 8 further moves, and a second search proposed other sites for a product. DFT took a few steps in 20 trials, starting with 1 or 3 unpaired electrons, and went on to relax 4. The search didn't look for reactions with the surface or for sites beneath it, which may lie lower. Starts were put in contact, so a barrier may lie between the gas and a structure here.", "known_errors": "Against 25 measured energies of small molecules on bare MgO, TiO₂ and ZnO, r²SCAN+rVV10 passed our check. It missed them by 0.12 eV on average (20% of their mean), always binding too strongly, and changes between like cases by 0.08 eV (23%). The other methods' errors in the energies were 9% in rev-vdW-DF2, 17% in RPBE-D3, 24% in HSE06-D3 and 19% in ωB97M-V. None of those adsorbates was a radical or a reactive fragment, so this case counts as unchecked. In 76 adsorptions of molecules on silicon and, less often, its oxide and nitride, mostly weak ones, the mean differences from our values corrected to CCSD(T) were 8% (0.05 eV) for r²SCAN+rVV10, 10% for rev-vdW-DF2, 12% for ωB97M-V, 15% for RPBE-D3 and 17% for HSE06-D3. In 70 random cases, two searches that were at least as thorough as this one differed by over 0.05 eV in five (by up to 1.2 eV, or about 50%), and in a sixth only one of them found a minimum with the molecule whole. So a lower structure is missed in a few per cent or more. In 25 cases, 1.3 to 2 times the area moved the energy by 0.02 eV on average (1%), and 0.19 at most. In 27 cases on nine crystalline faces, a slab half as thick again moved it by 0.01 eV on average (1%) and 0.08 at most, but on rutile TiO₂(110) the thickness moved it by up to 0.3 eV (12%).", "notes": ["The face's indices are those of the setting Pbnm. The slab is one sheet, which is too thin for a step that removes Mo."], "adsorption_energy_eV": {"r²SCAN+rVV10": -2.14, "rev-vdW-DF2": -2.51, "RPBE-D3": -2.24, "HSE06-D3": -2.16, "ωB97M-V": -1.94}, "the_same_from_half_of_N2_eV": {"r²SCAN+rVV10": 2.66, "rev-vdW-DF2": 2.64, "RPBE-D3": 2.82, "HSE06-D3": 2.74, "ωB97M-V": 3.07}, "lower_product_from_another_start": {"about": "So in r²SCAN+rVV10 the whole adsorbate is at best metastable. The barrier to this wasn't calculated and may be high, and other products may lie lower.", "binding": "It has become NO (with O from the slab, bonded to the surface's Mo). Within the slab 1 Mo–O bond opened.", "energy_from_the_same_zero_eV": {"r²SCAN+rVV10": -2.78, "rev-vdW-DF2": -3.2, "RPBE-D3": -3.0, "HSE06-D3": -2.9, "ωB97M-V": -2.52}}, "in_r²SCAN+rVV10": {"geometry": {"about": "A bond here is a distance within 0.4 Å of the sum of two covalent radii, or 0.3 Å with H.", "binding": "It is bonded to 1 Mo and 1 O of the surface. Within the slab 1 Mo–O bond opened.", "bonds_to_the_surface": {"adsorbate N to surface Mo (which had bonds to 6 O)": {"ang": [1.98], "bond_index_ICOBI": [0.99]}, "adsorbate N to surface O (which had bonds to 1 Mo)": {"ang": [1.26], "bond_index_ICOBI": [1.5]}}, "height_of_its_lowest_N_over_the_outermost_O_ang": 0.07, "largest_move_in_the_slab_but_for_H_ang": {"O": 0.64}, "shortest_distance_to_its_periodic_images_ang": 11.04}, "parts_of_the_energy_eV": {"straining_the_slab": 2.24, "joining_the_two_in_those_shapes": -4.38}, "rVV10's_term_within_the_whole_eV": -0.1, "bader_charges_e": {"net_on_the_adsorbate's_atoms": -0.02, "at_its_closest_bonds_before_and_after": {"surface Mo (which had bonds to 6 O)": [2.8, 2.62], "surface O (which had bonds to 1 Mo)": [-0.7, -0.51]}}, "shift_of_the_vacuum_level_on_adsorption_eV": -0.03, "moments_muB": {"free_adsorbate": 3.0, "clean_slab": 0.0, "slab_with_the_adsorbate": 1.0, "of_which_on_the_adsorbate_by_hirshfeld": 0.47, "largest_on_an_atom_of_the_slab": {"O": 0.27}}, "vibrations": {"about": "Harmonic and unscaled. The slab is fixed but for atoms bonded to the adsorbate (unless 6.5 or more times as heavy as their partner), so some modes are partly the slab's. The zero-point change is with all of it fixed. The adsorbed list has only modes with over 12% of their kinetic energy on the adsorbate. Modes against the surface are rough, and those under 100 cm⁻¹ aren't listed.", "adsorbed_per_cm": [1253], "change_of_zero_point_energy_on_adsorption_eV": 0.1}, "other_relaxed_structures": [{"binding": "It is bonded to 1 O of the surface.", "closest_bonds": ["adsorbate N to surface O (which had bonds to 1 Mo), 1.19 Å"], "energy_from_the_same_zero_eV": -1.38}], "structure": {"about": "In Å, from the slab's nearest atom, with z along the outward normal.", "cell_ang": [[11.036, 0.0, 0.0], [0.0, 11.71, 0.0], [0.0, 0.0, 23.0]], "adsorbate": ["N 1.26 0.02 -0.04"], "nearest_atoms_of_the_slab": ["O 0.00 0.00 0.00", "Mo 0.60 -0.22 -1.90", "O 2.52 -0.01 -2.40", "O 0.60 1.89 -1.96", "O 0.60 -1.95 -1.95", "O 4.31 0.13 -0.14", "O -1.31 -0.01 -2.38", "Mo 4.29 0.31 -1.80", "O 0.59 3.82 -0.10", "O 0.60 -3.96 -0.13", "Mo 0.61 -4.17 -1.78"]}}, "orbital_levels_from_the_vacuum_eV": {"about": "A thin slab's edges differ from a thick crystal's, and may be those of either face. An empty level within 1.2 eV of the vacuum is left out.", "r²SCAN+rVV10": {"clean_slab_over_the_whole_zone": {"highest_filled": -8.9, "lowest_empty": -6.58}, "free_adsorbate": {"highest_filled": -8.85, "lowest_empty": -3.11}, "clean_slab_on_the_mesh": {"highest_filled": -9.01, "lowest_empty": -6.4}, "with_the_adsorbate_on_the_mesh": {"highest_filled": -7.18, "lowest_empty": -6.59, "shares_of_those_on_the_adsorbate": [0.42, 0.01]}}, "HSE06": {"clean_slab_over_the_whole_zone": {"highest_filled": -9.62, "lowest_empty": -6.35}, "free_adsorbate": {"highest_filled": -9.79, "lowest_empty": -2.74}, "clean_slab_on_the_mesh": {"highest_filled": -9.74, "lowest_empty": -6.15}, "with_the_adsorbate_on_the_mesh": {"highest_filled": -7.77, "lowest_empty": -6.38, "shares_of_those_on_the_adsorbate": [0.48, 0.01]}}}, "runs_below": "They are those on the slab with its adsorbate, and any that ran out of memory. The references' had like inputs, and are left out with their warnings. The first steps were stopped after six on purpose, which the DFT code can call a failure.", "run_times": ["search for poses with the learned potential PET-MAD-S 1.6.0 and D3 (73 atoms): 648 s on 16 vCPUs (AMD EPYC).", "r²SCAN+rVV10 first steps from several poses in the DFT code, 6 runs (73 atoms): 500 to 2,543 s each on 8 vCPUs (AMD EPYC, Intel Xeon).", "r²SCAN+rVV10 relaxation (73 atoms): 160 s on 8 vCPUs (AMD EPYC).", "relaxations with a learned potential, and not DFT (73 atoms): 10 s on one shared H100.", "run in the DFT code that needed more memory: 289 s on 8 vCPUs (AMD EPYC).", "r²SCAN+rVV10 forces at displaced structures, for vibrations, in the DFT code (73 atoms): 1,730 s on 16 vCPUs (Intel Xeon).", "r²SCAN+rVV10 single point, 3 runs (73 atoms): 331 to 482 s each on 8 vCPUs (AMD EPYC).", "rev-vdW-DF2 and RPBE single points, 2 runs (73 atoms): 395 to 944 s each on 8 vCPUs (Intel Xeon).", "HSE06 single point, 2 runs (73 atoms): 1,074 to 2,664 s each on 16 vCPUs (AMD EPYC, Intel Xeon).", "run in the DFT code that needed more memory, 2 runs: 6,854 to 16,010 s each on 16 vCPUs (Intel Xeon).", "ωB97M-V single point, 2 runs (73 atoms): 7,260 to 9,176 s each on 32 vCPUs (Intel Xeon)."]}